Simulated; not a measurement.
{"material": "amorphous SiO₂/largely crystalline HfO₂ with an oxide layer of 75% Sn and 25% Sc", "family": "dipole layers between amorphous silica and largely crystalline hafnia", "design": {"dopant": "Sc", "codopant": "Sn", "share": 75}, "added_cations_1e14_per_cm2": {"Sc": 1.81, "Sn": 5.44}, "method": "Learned potentials made this structure. NEP89 quenched the two films, and PET-MAD relaxed them, and then, with every mass set to 25 u, melted the middle of the stack at 5000 K, held it at 3200 K for 4.5 ps, cooled it to 1400 K in 9 ps and then to 100 K, and relaxed it. r²SCAN at 500 eV (PAW, Γ point, dipole correction) then relaxed it for up to 12 steps, towards 0.12 eV/Å. Atoms tagged 0 stayed where the potentials put them, and those tagged 2 moved as one body. The undoped stacks' and crystalline oxides' values were calculated beforehand in the DFT code, with the same PAW files. A threshold shift is the vacuum step of a blank, which is the same stack with a layer of HfO₂, less this stack's.", "check_against_measurements": "This method missed its check: for six elements, differences between mean shifts were 0.32 V off, where 0.25 was allowed and predicting no change gives 0.44. That supports a large change's direction, and not its size. The other quantities are unchecked. Measured with Sc alone, in other stacks: −0.05 V for a whole film of its oxide, with fixed charge taken out (Adachi et al., ECS Transactions 11(4), 157, 2007). No measured shift was compared for Sn.", "limits": "There is no silicon channel, gate metal or fixed charge, and the layer was put at the interface by hand. The potentials have no explicit long-range electrostatics. PET-MAD's energies favour large dipoles more than r²SCAN's do, so it probably exaggerates differences between layers. The slab's free faces can set its gap. The melt's height is fixed by an assumed volume for each oxide, which the added thickness mostly repeats.", "note": "This is one small glass. Its step scatters from glass to glass by 0.6 to 1.2 V, depending on the layer, so only the mean of many is a prediction. A state's shares are as the DFT code divides it among the atoms, and another division would give other shares.", "zero_of_the_shifts": "The blank only adds HfO₂ to HfO₂, which should shift nothing, yet its vacuum step lies 0.26 ± 0.05 V from that of the stack with no layer, for an unknown cause. So the zero of these shifts is unsure by about that much, and those from the blank were mostly more negative than the measured ones. This layer's mean shift is negative from the blank and positive from the stack with no layer, so the calculation doesn't show which way it moves a threshold.", "threshold_shift_of_all_cells_V": {"mean": -0.063, "standard_error": 0.071, "cells": 120, "mean_from_the_stack_with_no_layer": 0.221}, "left_out_of_the_mean_because": "the gap was under 0.2 eV", "r2SCAN": {"vacuum_step_hafnia_less_silica_eV": -0.892, "slab_gap_eV": 0.008, "highest_filled_state_shares": {"O": 0.86, "Si": 0.0, "Hf": 0.03, "Sc": 0.0, "Sn": 0.1}, "lowest_empty_state_shares": {"O": 0.61, "Si": 0.01, "Hf": 0.01, "Sc": 0.01, "Sn": 0.36}, "threshold_shift_V": -0.198, "largest_force_left_eV_per_angstrom": 0.119, "dopants": {"Sc": {"effective_coordination_number": 4.55, "oxygen_bond_angstrom": 2.072, "share_of_its_oxygens_on_Si": 0.5, "share_of_its_oxygens_on_Hf": 0.3}, "Sn": {"effective_coordination_number": 4.94, "oxygen_bond_angstrom": 2.041, "share_of_its_oxygens_on_Si": 0.22, "share_of_its_oxygens_on_Hf": 0.65}}, "Si_O_Si_bridges": 43, "oxygens_on_one_Si": 10, "O_O_bonds": 0}, "structure_from_the_learned_potentials": {"cell_angstrom": [10.5, 10.5, 29.0], "elements": "O O O Si O O Si Si O O O O O O Si O O Si Si O O O Si O O Si Si Si Si O O O Si Si O O O O O O O O O Si O Si O O O O O O Si Si Si O Si O Si O Si O O Si O Si Si O O O O O O O Hf Hf O O O Hf O O O Hf O Hf Hf O O O O Hf O Hf O O Hf O Hf O Hf O O Hf O Hf O O O O O O Hf O O O O Hf Hf Hf O O O O O Hf O Hf O O O Hf Hf Hf O O Hf O Hf O O O O O O O O O O O O Sc O Sn Sn O Sn Sn O O Sn O O Sn O Sc O", "tags": "01010100010011000111100111110000001010000111001100110011100000001111001121211112211112222111111121111222212212222111221122211112121121122122112111111111111111111111111", "positions_angstrom": [[1.491, 1.993, 8.681], [2.308, 6.827, 9.424], [9.067, 2.102, 5.175], [2.993, 8.764, 11.77], [9.126, 8.83, 7.333], [5.365, 6.962, 16.744], [10.117, 4.784, 8.057], [3.852, 3.66, 6.344], [1.049, 8.034, 7.399], [5.763, 1.126, 12.39], [8.272, 7.332, 5.332], [5.706, 0.946, 7.902], [7.346, 2.42, 9.271], [0.394, 10.129, 8.906], [5.2, 6.271, 6.958], [8.322, 10.027, 5.137], [3.523, 3.583, 7.904], [0.567, 1.053, 9.665], [2.111, 5.613, 10.491], [0.821, 6.121, 11.305], [9.66, 7.612, 12.439], [2.605, 4.09, 5.432], [10.39, 8.672, 8.335], [1.025, 0.968, 11.25], [5.128, 8.449, 14.79], [8.696, 3.08, 9.91], [9.456, 6.574, 13.723], [8.87, 3.598, 12.907], [1.323, 4.971, 5.806], [8.034, 4.657, 5.529], [4.728, 7.453, 5.953], [4.507, 6.543, 8.406], [7.152, 0.854, 8.653], [3.943, 8.838, 6.248], [3.335, 5.365, 11.525], [4.949, 4.838, 6.254], [9.555, 4.461, 9.53], [9.481, 3.463, 7.353], [6.614, 1.457, 5.456], [8.233, 0.871, 7.434], [0.058, 4.29, 5.067], [7.218, 10.216, 9.746], [1.835, 4.211, 9.807], [3.585, 7.745, 9.008], [1.112, 4.947, 7.434], [1.286, 8.006, 5.787], [9.659, 1.795, 9.814], [3.612, 2.362, 10.351], [4.82, 10.1, 5.822], [6.773, 6.34, 7.22], [8.311, 3.5, 11.401], [10.064, 7.851, 9.712], [9.26, 3.594, 5.735], [5.319, 1.043, 6.312], [2.708, 2.985, 9.181], [3.107, 7.563, 12.861], [0.651, 1.282, 12.855], [9.29, 6.03, 7.417], [9.034, 8.709, 5.708], [0.013, 8.662, 5.059], [8.076, 6.075, 6.336], [2.578, 8.879, 5.398], [1.52, 6.485, 5.309], [8.101, 0.973, 5.811], [3.894, 8.516, 10.415], [3.432, 5.975, 13.033], [0.21, 7.621, 11.201], [1.399, 8.738, 11.404], [3.565, 8.89, 7.827], [4.25, 2.17, 5.916], [3.562, 10.112, 12.522], [7.997, 6.809, 14.365], [6.87, 5.363, 23.235], [7.229, 4.133, 20.089], [4.158, 5.6, 23.335], [4.563, 9.276, 19.549], [0.53, 10.474, 13.77], [3.375, 1.335, 18.842], [0.482, 4.009, 15.88], [4.275, 1.698, 23.374], [8.182, 0.249, 23.377], [9.604, 9.711, 19.177], [0.31, 1.542, 17.636], [7.988, 8.586, 19.172], [6.197, 4.767, 15.84], [6.94, 7.291, 22.549], [1.376, 3.556, 21.766], [5.236, 7.313, 23.768], [10.456, 3.481, 23.354], [1.255, 10.425, 19.728], [6.52, 10.092, 19.712], [9.405, 3.066, 17.118], [5.103, 9.895, 17.583], [3.865, 2.95, 17.85], [8.385, 1.27, 21.027], [2.356, 4.244, 20.049], [9.532, 9.071, 23.17], [1.901, 7.25, 20.225], [3.069, 5.907, 19.201], [5.563, 2.383, 17.108], [2.035, 0.429, 17.564], [7.999, 8.049, 23.941], [8.285, 6.173, 21.404], [9.148, 5.1, 22.929], [5.665, 1.947, 21.941], [9.827, 1.202, 19.455], [2.689, 2.107, 22.293], [4.868, 5.387, 21.52], [2.7, 2.008, 16.446], [2.304, 5.013, 22.772], [2.953, 10.49, 23.534], [8.457, 9.004, 21.46], [6.36, 3.869, 21.787], [2.565, 7.485, 15.591], [3.428, 9.697, 21.2], [4.71, 4.673, 18.644], [10.231, 6.76, 23.414], [4.148, 8.927, 23.004], [6.116, 6.598, 14.837], [6.863, 0.55, 17.184], [4.605, 3.648, 23.849], [5.466, 0.008, 23.495], [7.993, 3.287, 22.833], [8.0, 2.169, 15.989], [9.704, 7.171, 19.15], [8.902, 5.262, 19.595], [9.864, 3.477, 19.12], [9.36, 1.792, 22.711], [8.231, 1.547, 18.307], [0.18, 0.343, 23.322], [0.624, 9.277, 16.99], [6.246, 2.822, 15.065], [6.802, 0.107, 21.869], [0.761, 8.436, 18.822], [2.004, 2.158, 13.278], [2.851, 7.341, 23.23], [1.662, 0.211, 21.801], [7.72, 9.28, 17.351], [1.268, 6.818, 22.023], [5.773, 8.762, 21.601], [0.359, 1.834, 21.214], [10.481, 5.11, 21.298], [0.81, 8.787, 22.137], [4.497, 7.36, 19.396], [2.802, 10.053, 15.761], [4.364, 2.825, 14.089], [3.064, 4.496, 16.505], [1.589, 6.435, 17.89], [4.949, 5.81, 13.504], [0.127, 6.986, 14.822], [2.365, 5.172, 14.006], [3.89, 1.82, 12.203], [8.288, 4.767, 17.594], [7.66, 0.15, 11.707], [6.331, 5.435, 17.793], [2.852, 9.023, 18.264], [5.421, 10.042, 13.655], [1.492, 5.823, 15.967], [6.12, 0.656, 15.164], [9.922, 2.347, 13.062], [2.524, 3.257, 14.909], [7.229, 6.688, 19.025], [9.59, 5.019, 13.253], [4.01, 8.57, 16.51], [7.517, 3.481, 13.745], [1.162, 9.041, 15.096], [6.756, 9.08, 12.6]]}, "structure_after_r2SCAN": {"cell_angstrom": [10.5, 10.5, 29.0], "elements": "O O O Si O O Si Si O O O O O O Si O O Si Si O O O Si O O Si Si Si Si O O O Si Si O O O O O O O O O Si O Si O O O O O O Si Si Si O Si O Si O Si O O Si O Si Si O O O O O O O Hf Hf O O O Hf O O O Hf O Hf Hf O O O O Hf O Hf O O Hf O Hf O Hf O O Hf O Hf O O O O O O Hf O O O O Hf Hf Hf O O O O O Hf O Hf O O O Hf Hf Hf O O Hf O Hf O O O O O O O O O O O O Sc O Sn Sn O Sn Sn O O Sn O O Sn O Sc O", "tags": "01010100010011000111100111110000001010000111001100110011100000001111001121211112211112222111111121111222212212222111221122211112121121122122112111111111111111111111111", "positions_angstrom": [[1.491, 1.993, 8.681], [2.304, 6.838, 9.392], [9.067, 2.102, 5.175], [3.058, 8.749, 11.748], [9.126, 8.83, 7.333], [5.478, 6.926, 16.666], [10.117, 4.784, 8.057], [3.852, 3.66, 6.344], [1.049, 8.034, 7.399], [5.849, 1.105, 12.294], [8.272, 7.332, 5.332], [5.706, 0.946, 7.902], [7.347, 2.4, 9.286], [0.391, 10.13, 8.891], [5.2, 6.271, 6.958], [8.322, 10.027, 5.137], [3.523, 3.583, 7.904], [0.58, 1.043, 9.648], [2.159, 5.616, 10.456], [0.889, 6.122, 11.299], [9.724, 7.614, 12.418], [2.605, 4.09, 5.432], [10.39, 8.672, 8.335], [1.074, 0.949, 11.212], [5.252, 8.378, 14.685], [8.71, 3.068, 9.901], [9.547, 6.542, 13.672], [8.934, 3.584, 12.88], [1.323, 4.971, 5.806], [8.034, 4.657, 5.529], [4.728, 7.453, 5.953], [4.507, 6.543, 8.406], [7.152, 0.854, 8.653], [3.943, 8.838, 6.248], [3.434, 5.395, 11.425], [4.949, 4.838, 6.254], [9.568, 4.44, 9.534], [9.481, 3.463, 7.353], [6.614, 1.457, 5.456], [8.233, 0.871, 7.434], [0.058, 4.29, 5.067], [7.281, 10.206, 9.748], [1.847, 4.201, 9.815], [3.592, 7.742, 8.992], [1.112, 4.947, 7.434], [1.286, 8.006, 5.787], [9.652, 1.757, 9.841], [3.632, 2.333, 10.312], [4.82, 10.1, 5.822], [6.773, 6.34, 7.22], [8.308, 3.438, 11.398], [10.09, 7.85, 9.716], [9.26, 3.594, 5.735], [5.319, 1.043, 6.312], [2.71, 2.983, 9.171], [3.185, 7.545, 12.822], [0.72, 1.269, 12.81], [9.29, 6.03, 7.417], [9.034, 8.709, 5.708], [0.013, 8.662, 5.059], [8.076, 6.075, 6.336], [2.578, 8.879, 5.398], [1.52, 6.485, 5.309], [8.101, 0.973, 5.811], [3.946, 8.504, 10.392], [3.53, 5.953, 12.952], [0.275, 7.617, 11.185], [1.464, 8.738, 11.388], [3.565, 8.89, 7.827], [4.25, 2.17, 5.916], [3.669, 10.092, 12.488], [8.092, 6.753, 14.322], [6.943, 5.39, 23.104], [7.283, 4.183, 19.935], [4.231, 5.627, 23.204], [4.639, 9.286, 19.44], [0.604, 10.454, 13.703], [3.441, 1.238, 18.715], [0.579, 3.995, 15.765], [4.348, 1.724, 23.244], [8.255, 0.275, 23.246], [9.705, 9.738, 18.952], [0.382, 1.536, 17.484], [8.104, 8.588, 19.154], [6.261, 4.722, 15.805], [7.013, 7.317, 22.418], [1.449, 3.583, 21.635], [5.31, 7.34, 23.637], [10.529, 3.507, 23.224], [1.287, 10.401, 19.582], [6.6, 10.127, 19.569], [9.505, 3.087, 16.998], [5.23, 9.821, 17.452], [3.907, 2.926, 17.804], [8.474, 1.275, 20.894], [2.468, 4.189, 19.889], [9.606, 9.098, 23.04], [2.014, 7.251, 20.108], [3.189, 5.894, 19.127], [5.603, 2.349, 17.054], [2.097, 0.398, 17.383], [8.072, 8.075, 23.811], [8.358, 6.2, 21.273], [9.221, 5.127, 22.798], [5.738, 1.974, 21.811], [9.919, 1.253, 19.334], [2.762, 2.134, 22.162], [4.942, 5.414, 21.39], [2.804, 1.982, 16.33], [2.377, 5.04, 22.641], [3.026, 10.516, 23.404], [8.53, 9.031, 21.329], [6.433, 3.896, 21.656], [2.688, 7.418, 15.482], [3.482, 9.712, 21.061], [4.794, 4.649, 18.548], [10.304, 6.787, 23.284], [4.221, 8.954, 22.874], [6.212, 6.513, 14.779], [6.939, 0.554, 17.151], [4.678, 3.674, 23.719], [5.539, 0.035, 23.364], [8.066, 3.314, 22.702], [8.055, 2.129, 15.926], [9.805, 7.19, 19.07], [9.002, 5.276, 19.492], [9.965, 3.473, 18.993], [9.433, 1.819, 22.581], [8.301, 1.582, 18.225], [0.254, 0.369, 23.191], [0.738, 9.242, 16.835], [6.31, 2.804, 15.041], [6.875, 0.134, 21.738], [0.877, 8.393, 18.677], [2.062, 2.158, 13.206], [2.924, 7.367, 23.1], [1.735, 0.238, 21.67], [7.849, 9.294, 17.296], [1.341, 6.845, 21.892], [5.846, 8.788, 21.471], [0.447, 1.854, 21.082], [10.555, 5.127, 21.149], [0.883, 8.814, 22.007], [4.598, 7.373, 19.263], [2.926, 9.993, 15.604], [4.446, 2.784, 13.983], [3.166, 4.468, 16.411], [1.698, 6.43, 17.796], [5.047, 5.772, 13.417], [0.234, 6.937, 14.749], [2.46, 5.133, 13.9], [3.928, 1.803, 12.149], [8.4, 4.793, 17.476], [7.595, 0.255, 11.639], [6.43, 5.417, 17.754], [2.943, 9.024, 18.135], [5.488, 10.021, 13.65], [1.6, 5.791, 15.892], [6.181, 0.647, 15.102], [9.955, 2.297, 13.004], [2.624, 3.254, 14.821], [7.333, 6.724, 18.914], [9.684, 4.994, 13.165], [4.106, 8.497, 16.417], [7.602, 3.488, 13.744], [1.274, 8.965, 14.959], [7.0, 9.188, 12.652]]}, "run_times": ["melt and quench of 2 cells with the learned potential PET-MAD, 64 runs (167 atoms): 2,119 to 5,516 s each on 4 vCPUs (AMD EPYC, Intel Xeon).", "r²SCAN relaxation, 127 runs (167 atoms): 116 to 1,240 s each on 16 vCPUs (AMD EPYC, Intel Xeon).", "HSE06 single point, 4 runs (167 atoms): 439 to 842 s each on 16 vCPUs (AMD EPYC, Intel Xeon)."]}